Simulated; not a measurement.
{"formula": "Cs2Pd(N3)4", "space_group": "P2_1/c", "property": "refractive index and optical absorption", "method": {"name": "r²SCAN by independent particles, moved to HSE06's gap, without excitons, local fields, phonons or spin–orbit coupling", "program": "dft", "known_error": "In our tests on 54 crystals with direct gaps over 1.2 eV, it missed the refractive index measured below the gap by 3% on average, while Abbe numbers were about a quarter too high, and absorption near the edge was often only half the measured."}, "notes": ["The onsets share the error of HSE06's gap. In our tests on nine compounds of Pd, Pt or Ir without moments, none an oxide, fluoride or chloride, HSE06 missed the measured gap by 0.3 eV on average, either way.", "Coordinates of k are in the reciprocal axes of the conventional cell.", "The remaining notes are on the crystal's structure and ground state.", "r²SCAN makes azides too stable beside N₂. So an azide can seem stable though the real one would release energy by giving off N₂.", "The gap in r²SCAN is typically 20 to 30% too narrow, by our tests."], "caution": "Some of these results are doubtful; see the notes after them.", "structure": {"cell": {"a": 7.158, "b": 7.331, "c": 11, "beta": 104.83}, "sites": [["Cs", "4e", 0.2901, 0.161, 0.3184], ["Pd", "2a", 0, 0, 0], ["N", "4e", 0.1336, 0.5731, 0.3649], ["N", "4e", 0.1585, 0.6794, 0.6265], ["N", "4e", 0.1928, 0.6685, 0.0993], ["N", "4e", 0.2343, 0.5198, 0.0825], ["N", "4e", 0.2935, 0.6348, 0.3887], ["N", "4e", 0.4471, 0.6945, 0.4025]], "relaxed_in": "r²SCAN", "starting_structure": "a calculated one from the Open Quantum Materials Database"}, "values": {"refractive_index_at_long_wavelengths": 1.91, "electronic_permittivity": 3.64, "refractive_index_at_589_nm": 2.0, "refractive_index_at_589_nm_by_polarisation": {"perpendicular to the ab plane": 1.61, "along a": 2.15, "along b": 2.18}, "birefringence_at_long_wavelengths": 0.478, "birefringence_at_589_nm": 0.567, "abbe_number": 12, "onset_of_direct_absorption_at_1_per_μm_eV": 3.13, "onset_above_band_gap_eV": 0.13, "onset_of_direct_absorption_at_10_per_μm_eV": 3.93, "direct_absorption_at_589_nm_per_μm": 0, "efficiency_of_an_ideal_solar_cell_0.5_μm_thick_by_direct_absorption_percent": 1.5}, "ground_state": {"method": "r²SCAN", "program": "dft", "energy_above_hull_meV_per_atom": 285, "magnetic_order": "none"}, "notes_on_the_results": {"notes": ["Every transition is moved up by 1.12 eV, which makes the least direct gap 3.03 eV, as in HSE06. The band gap in HSE06 is 3.00 eV, and without phonons nothing is absorbed between the two.", "The transition across r²SCAN's least direct gap, at the zone-boundary point k = (0.5, 0, 0), is forbidden or nearly so: its Kane energy 2|p|²/m is under 0.01 eV. The first transition at that point whose mean Kane energy is 1 eV or more lies 1.00 eV higher.", "Some polarisation reaches 1 per μm at 3.11 eV, but from 3.33 to 3.60 eV none does, and only at 3.92 eV do they all. The first polarisation lies along b and the last nearly perpendicular to the ab plane, 90° apart. In between, the strongest absorption falls back to 0.00 per μm, at 3.52 eV.", "Up to 10 eV, the mean ε₂, smoothed by 0.1 eV, has peaks of 8.8 at 4.1 eV, 4.3 at 4.5 eV, 6.8 at 6.8 eV and 2.9 at 7.8 eV.", "Sunlight (AM1.5G) offers 1.8 mA/cm² above the band gap of 3.00 eV, of which a film 500 nm thick on a mirror, with no reflection at its front, absorbs 0.6. With only the radiative loss of a perfect absorber with that gap, a film's efficiency would be 1.5%.", "A weaker band lies below the main absorption, and the onset at 1 per μm may be either's."]}, "run_times": {"this_property": ["HSE06 single point with band energies (30 atoms, 24 k-points, bands at 6 k-points): 35 s on 32 vCPUs (AMD EPYC).", "r²SCAN single point with independent-particle optics (30 atoms, 36 k-points, 215 bands, k·p interpolation between the k-points): 28 s on 16 vCPUs (AMD EPYC).", "r²SCAN single point with independent-particle optics (30 atoms, 36 k-points, 1 k-point for the optics, 57 empty bands): 19 s on 16 vCPUs (AMD EPYC).", "Together these used 31 vCPU-minutes."]}}